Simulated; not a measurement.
{"material": "NbSn₂ on AlN(10-10)", "family": "contacts to nitride semiconductors", "design": {"semiconductor": "AlN", "face": "(10-10)", "contact": "NbSn2"}, "name": "NbSn₂ on AlN(10-10)", "semiconductor": "AlN", "semiconductor_face": "(10-10)", "contact": "NbSn2", "contact_structure": "relaxed from COD 1528219", "contact_space_group": "Fddd", "spin": "none, so any magnetic order is left out", "terminating_element": null, "segregated_element": null, "method": "Periodic cells of alternating semiconductor and contact, each with two interfaces and its own orientation of the contact, which takes the strain. The learned potential PET-MAD chose each cell's endings and arrangement. Our DFT code then relaxed all but the semiconductor's middle in r²SCAN (PAW, 480 eV). A barrier joins r²SCAN's Fermi level to the bulk's HSE06 band edges through the electrostatic potential in that middle, with spin–orbit coupling in the valence edge. It and the interface energy are means of the cell's two interfaces. The interface energy is against the bulk semiconductor and the strained contact, whose strain energy is the learned potential's, at the chemical potentials given, which are in the middle of any range that is left free, and against the pure element for any added atoms. That with no reservoir has each cell at the potentials that favour it least, of those that the two crystals allow. A relaxation has settled once its forces are under 0.12 eV/Å and the next step promises under 0.03 eV, or once they are under 0.35 eV/Å and two steps have gained under 0.03 eV.", "check_against_measurements": {"summary": "This method failed its comparison with measurements on such contacts. Against published electron barriers of 13 contacts on GaN and AlN, it was 1.16 eV off (root mean square), though studies of n-type and p-type layers differ by more than that among themselves. Within one study, the difference between two contacts was 1.00 eV off, which is worse than the 0.42 eV of predicting none. AlGaN₂, BN, most compounds and interface energies are unchecked. That comparison came before the search was made to favour stoichiometric faces, and a rerun of most of its cases was still worse than predicting none. The calculated gaps of GaN and AlN are 3.15 and 5.61 eV, against a measured 3.43 (Liu et al., MRS Proceedings) and 6.02 (Physical Review B 82, 075208, 2010). So these values are this method's, and aren't known to be a real contact's.", "properties": {}}, "notes": ["with one cell, the barrier is that of the arrangement found, and another search could give a different one", "every interface is clean and at 0 K; the search lets the outer 3 to 4 Å of each crystal mix, which for a reactive metal can take up most or all of the contact, as that may be only 11 Å thick", "the search is short and can miss the lowest arrangement, and the barriers have no image lowering or band bending", "the k-mesh is shifted to leave out the zone's centre, so states at a band's very edge aren't sampled; a negative barrier means that the Fermi level lies in the band, and its size is rough", "VASP supplied the band edges' small steps from the k-mesh to the true extrema, and the spin–orbit shift", "in choosing the cells, any more or less N than a stoichiometric face has was priced at whichever end of the semiconductor's range of chemical potentials favours it least"], "electron_barrier_eV": 2.3, "hole_barrier_eV": 3.31, "hse06_band_gap_eV": 5.61, "interface_energy_J_per_m2": 2.21, "interface_energy_with_no_reservoir_J_per_m2": 2.29, "values_are": "means over the cells", "cells_without_a_result": 0, "barrier_standard_error_eV": 0.27, "barrier_standard_error_is": "from the 0.27 eV by which such a contact's cells usually scatter", "chemical_potentials_against_the_elements_eV": {"Al": -1.63, "N": -1.63, "Nb": -0.3, "Sn": -0.15}, "cells": [{"contact_face": "(011)", "contact_strains_percent": [4.5, -4.0], "area_angstrom2": 61.8, "formula": "Al72N72Nb14Sn24", "electron_barrier_eV": 2.3, "hole_barrier_eV": 3.31, "interface_energy_J_per_m2": 2.21, "k_mesh": [4, 4, 1], "largest_force_eV_per_angstrom": 0.064, "relaxation_settled": true, "thickest_mixed_layer_angstrom": 0.0, "contact_atoms": 38, "contact_atoms_over_3.6_angstrom_from_the_semiconductors": 24, "structure_from_the_learned_potential": {"lattice_angstrom": [[3.106, 4.974, 0.0], [-9.318, 4.974, 0.0], [0.442, 0.254, 38.326]], "species": ["Sn", "Sn", "Nb", "Sn", "Nb", "Sn", "Sn", "Sn", "Sn", "Sn", "Nb", "Nb", "Nb", "N", "N", "N", "Al", "Al", "Al", "Al", "N", "N", "Al", "N", "N", "Al", "Al", "N", "Al", "N", "N", "Al", "N", "Al", "N", "Al", "Al", "N", "N", "N", "N", "Al", "Al", "Al", "Al", "Al", "N", "Al", "N", "Al", "N", "Al", "N", "Al", "N", "Al", "N", "Al", "N", "Al", "N", "Al", "N", "Al", "N", "Al", "N", "Al", "N", "Al", "N", "Al", "N", "Al", "N", "Al", "N", "Al", "N", "Al", "N", "Al", "N", "Al", "N", "Al", "N", "Al", "N", "Al", "N", "Al", "N", "Al", "N", "Al", "N", "Al", "N", "Al", "N", "Al", "N", "Al", "N", "Al", "N", "Al", "N", "Al", "N", "Al", "N", "Al", "N", "Al", "N", "Al", "N", "Al", "N", "Al", "N", "Al", "N", "Al", "Al", "Al", "Al", "N", "N", "N", "N", "Al", "Al", "Al", "N", "N", "Al", "N", "N", "N", "Al", "Al", "Al", "N", "N", "Al", "N", "N", "Al", "Al", "N", "Al", "Al", "N", "N", "Nb", "Sn", "Nb", "Nb", "Sn", "Sn", "Sn", "Sn", "Nb", "Sn", "Nb", "Sn", "Sn", "Sn", "Sn", "Nb", "Nb", "Sn", "Sn", "Sn", "Sn", "Nb", "Nb", "Sn", "Sn"], "cartesian_positions_angstrom": [[-7.834, 6.101, -16.461], [-2.419, 4.69, -16.217], [2.344, 3.953, -15.814], [-4.495, 7.556, -15.734], [-4.701, 2.717, -15.708], [-2.057, 1.449, -15.573], [-4.892, 5.072, -13.873], [-8.25, 5.193, -13.717], [-1.392, 5.679, -13.58], [0.117, 3.045, -13.503], [-2.896, 3.121, -13.474], [-6.142, 7.575, -13.315], [-3.371, 7.755, -13.11], [-3.08, 3.133, -11.261], [-6.253, 7.981, -11.186], [0.024, 3.164, -11.217], [-3.095, 5.004, -11.176], [-6.22, 4.988, -11.149], [-6.213, 9.847, -11.157], [-0.009, 5.014, -11.132], [-3.133, 8.074, -11.111], [1.578, 5.601, -10.373], [-1.535, 2.53, -10.375], [-4.659, 5.556, -10.308], [-7.793, 5.548, -10.316], [-4.617, 2.534, -10.323], [-7.808, 7.446, -10.317], [-1.552, 5.618, -10.294], [-4.698, 7.44, -10.274], [-1.55, 3.082, -8.561], [1.545, 3.085, -8.539], [1.556, 4.984, -8.512], [-4.648, 3.086, -8.528], [-1.553, 4.98, -8.491], [-4.671, 8.046, -8.509], [-7.771, 4.965, -8.483], [-4.655, 4.97, -8.477], [0.008, 5.572, -7.635], [-0.006, 0.6, -7.631], [-6.218, 5.568, -7.626], [-3.103, 5.573, -7.62], [-0.007, 2.501, -7.625], [-3.095, 2.498, -7.624], [-3.099, 7.469, -7.615], [-6.227, 7.467, -7.608], [-3.105, 4.984, -5.812], [-3.103, 3.086, -5.841], [0.002, 4.986, -5.819], [-0.002, 3.088, -5.843], [-6.212, 4.984, -5.812], [-3.105, 8.062, -5.836], [-0.002, 0.014, -5.816], [-6.215, 8.063, -5.834], [-4.659, 2.501, -4.931], [-1.553, 5.576, -4.931], [-1.553, 2.501, -4.931], [1.553, 5.576, -4.931], [-4.659, 7.475, -4.931], [-4.659, 5.576, -4.931], [1.553, 2.501, -4.931], [-7.765, 5.576, -4.931], [-1.553, 4.988, -3.138], [-1.553, 3.089, -3.138], [1.553, 4.988, -3.138], [1.553, 3.089, -3.138], [-4.659, 4.988, -3.138], [-4.659, 3.089, -3.138], [-7.765, 4.988, -3.138], [-4.659, 8.062, -3.138], [-3.106, 2.501, -2.242], [0.0, 5.576, -2.242], [0.0, 2.501, -2.242], [0.0, 0.602, -2.242], [-3.106, 7.475, -2.242], [-3.106, 5.576, -2.242], [-6.212, 7.475, -2.242], [-6.212, 5.576, -2.242], [0.0, 4.988, -0.448], [0.0, 3.089, -0.448], [0.0, 0.014, -0.448], [-6.212, 8.062, -0.448], [-3.106, 4.988, -0.448], [-3.106, 3.089, -0.448], [-6.212, 4.988, -0.448], [-3.106, 8.062, -0.448], [-1.553, 2.501, 0.448], [1.553, 5.576, 0.448], [1.553, 2.501, 0.448], [-7.765, 5.576, 0.448], [-4.659, 2.501, 0.448], [-1.553, 5.576, 0.448], [-4.659, 7.475, 0.448], [-4.659, 5.576, 0.448], [1.553, 4.988, 2.242], [1.553, 3.089, 2.242], [-7.765, 4.988, 2.242], [-4.659, 8.062, 2.242], [-1.553, 4.988, 2.242], [-1.553, 3.089, 2.242], [-4.659, 4.988, 2.242], [-4.659, 3.089, 2.242], [0.0, 2.501, 3.138], [0.0, 0.602, 3.138], [-6.212, 7.475, 3.138], [-6.212, 5.576, 3.138], [-3.106, 2.501, 3.138], [0.0, 5.576, 3.138], [-3.106, 7.475, 3.138], [-3.106, 5.576, 3.138], [0.0, 0.014, 4.931], [-6.212, 8.062, 4.931], [-6.212, 4.988, 4.931], [-3.106, 8.062, 4.931], [0.0, 4.988, 4.931], [0.0, 3.089, 4.931], [-3.106, 4.988, 4.931], [-3.106, 3.089, 4.931], [1.55, 2.5, 5.816], [-7.766, 5.576, 5.837], [-4.659, 7.472, 5.812], [-4.658, 5.576, 5.838], [-1.551, 2.498, 5.818], [1.552, 5.574, 5.842], [-4.658, 2.5, 5.813], [-1.552, 5.575, 5.836], [-1.544, 4.984, 7.614], [-7.771, 4.983, 7.614], [1.547, 4.983, 7.624], [-4.65, 4.989, 7.62], [-4.651, 3.093, 7.621], [-4.663, 8.059, 7.624], [1.544, 3.084, 7.632], [-1.546, 3.084, 7.631], [-6.217, 7.455, 8.48], [-3.099, 7.476, 8.482], [-3.104, 2.491, 8.49], [-6.217, 5.566, 8.524], [-3.089, 5.586, 8.525], [-0.002, 2.487, 8.511], [-0.004, 0.59, 8.539], [-0.003, 5.564, 8.549], [-3.089, 3.135, 10.293], [-6.239, 9.92, 10.315], [-3.029, 5.025, 10.313], [-6.226, 4.998, 10.31], [-6.243, 8.024, 10.308], [-3.093, 8.091, 10.302], [-0.009, 4.98, 10.352], [-0.0, 3.076, 10.371], [-4.632, 5.62, 11.134], [-1.574, 2.448, 11.153], [-4.656, 7.54, 11.156], [1.55, 5.559, 11.189], [-1.535, 7.513, 11.149], [-7.772, 7.356, 11.156], [-7.803, 5.49, 11.225], [-1.511, 5.656, 11.249], [-4.427, 5.509, 13.136], [1.428, 5.206, 13.406], [-7.991, 5.2, 13.433], [-1.496, 5.836, 13.515], [-2.522, 3.21, 13.622], [-6.392, 7.611, 13.652], [-2.961, 8.186, 13.789], [0.405, 1.806, 15.564], [-6.228, 5.554, 15.719], [-3.346, 5.687, 15.772], [-0.863, 4.294, 15.861], [-3.146, 2.16, 16.309], [-5.381, 8.562, 16.287], [1.489, 4.751, 17.621], [-5.495, 3.49, 17.675], [-4.66, 6.385, 18.132], [-0.712, 2.634, 18.104], [-2.107, 4.978, 18.501], [-7.498, 6.287, 18.42], [-3.038, 2.214, 19.906], [-5.305, 8.493, 19.85], [-0.526, 0.865, 20.215], [-2.753, 7.091, 20.226], [-5.0, 5.003, 20.666], [0.388, 3.751, 20.721]]}, "structure_relaxed_in_r2scan": {"lattice_angstrom": [[3.106, 4.974, 0.0], [-9.318, 4.974, 0.0], [0.583, 0.316, 38.245]], "species": ["Sn", "Sn", "Nb", "Sn", "Nb", "Sn", "Sn", "Sn", "Sn", "Sn", "Nb", "Nb", "Nb", "N", "N", "N", "Al", "Al", "Al", "Al", "N", "N", "Al", "N", "N", "Al", "Al", "N", "Al", "N", "N", "Al", "N", "Al", "N", "Al", "Al", "N", "N", "N", "N", "Al", "Al", "Al", "Al", "Al", "N", "Al", "N", "Al", "N", "Al", "N", "Al", "N", "Al", "N", "Al", "N", "Al", "N", "Al", "N", "Al", "N", "Al", "N", "Al", "N", "Al", "N", "Al", "N", "Al", "N", "Al", "N", "Al", "N", "Al", "N", "Al", "N", "Al", "N", "Al", "N", "Al", "N", "Al", "N", "Al", "N", "Al", "N", "Al", "N", "Al", "N", "Al", "N", "Al", "N", "Al", "N", "Al", "N", "Al", "N", "Al", "N", "Al", "N", "Al", "N", "Al", "N", "Al", "N", "Al", "N", "Al", "N", "Al", "N", "Al", "Al", "Al", "Al", "N", "N", "N", "N", "Al", "Al", "Al", "N", "N", "Al", "N", "N", "N", "Al", "Al", "Al", "N", "N", "Al", "N", "N", "Al", "Al", "N", "Al", "Al", "N", "N", "Nb", "Sn", "Nb", "Nb", "Sn", "Sn", "Sn", "Sn", "Nb", "Sn", "Nb", "Sn", "Sn", "Sn", "Sn", "Nb", "Nb", "Sn", "Sn", "Sn", "Sn", "Nb", "Nb", "Sn", "Sn"], "cartesian_positions_angstrom": [[-7.938, 6.109, -16.463], [-2.463, 4.709, -16.188], [2.283, 3.918, -15.754], [-4.577, 7.544, -15.733], [-4.792, 2.748, -15.647], [-2.152, 1.424, -15.53], [-4.988, 5.051, -13.836], [-8.328, 5.21, -13.723], [-1.408, 5.696, -13.544], [0.119, 3.076, -13.573], [-2.905, 3.151, -13.442], [-6.088, 7.518, -13.282], [-3.413, 7.742, -13.147], [-3.09, 3.149, -11.247], [-6.253, 8.03, -11.168], [0.026, 3.192, -11.198], [-3.101, 5.032, -11.201], [-6.2, 4.972, -11.172], [-6.186, 9.894, -11.173], [-0.012, 5.037, -11.157], [-3.14, 8.064, -11.103], [1.583, 5.624, -10.373], [-1.528, 2.553, -10.391], [-4.657, 5.56, -10.278], [-7.766, 5.57, -10.298], [-4.63, 2.542, -10.33], [-7.804, 7.469, -10.332], [-1.552, 5.628, -10.276], [-4.7, 7.447, -10.293], [-1.553, 3.092, -8.549], [1.549, 3.097, -8.528], [1.559, 4.996, -8.539], [-4.65, 3.091, -8.511], [-1.554, 4.991, -8.504], [-4.669, 8.053, -8.499], [-7.762, 4.974, -8.501], [-4.654, 4.978, -8.488], [0.012, 5.577, -7.631], [-0.003, 0.607, -7.631], [-6.215, 5.573, -7.614], [-3.101, 5.576, -7.608], [-0.004, 2.51, -7.636], [-3.096, 2.503, -7.632], [-3.102, 7.473, -7.622], [-6.224, 7.474, -7.618], [-3.105, 4.985, -5.821], [-3.103, 3.086, -5.831], [0.003, 4.988, -5.832], [-0.002, 3.088, -5.834], [-6.212, 4.985, -5.822], [-3.105, 8.062, -5.826], [-0.002, 0.017, -5.831], [-6.214, 8.065, -5.825], [-4.659, 2.501, -4.931], [-1.553, 5.576, -4.931], [-1.553, 2.501, -4.931], [1.553, 5.576, -4.931], [-4.659, 7.475, -4.931], [-4.659, 5.576, -4.931], [1.553, 2.501, -4.931], [-7.765, 5.576, -4.931], [-1.553, 4.988, -3.138], [-1.553, 3.089, -3.138], [1.553, 4.988, -3.138], [1.553, 3.089, -3.138], [-4.659, 4.988, -3.138], [-4.659, 3.089, -3.138], [-7.765, 4.988, -3.138], [-4.659, 8.062, -3.138], [-3.106, 2.501, -2.242], [0.0, 5.576, -2.242], [0.0, 2.501, -2.242], [0.0, 0.602, -2.242], [-3.106, 7.475, -2.242], [-3.106, 5.576, -2.242], [-6.212, 7.475, -2.242], [-6.212, 5.576, -2.242], [0.0, 4.988, -0.448], [0.0, 3.089, -0.448], [0.0, 0.014, -0.448], [-6.212, 8.062, -0.448], [-3.106, 4.988, -0.448], [-3.106, 3.089, -0.448], [-6.212, 4.988, -0.448], [-3.106, 8.062, -0.448], [-1.553, 2.501, 0.448], [1.553, 5.576, 0.448], [1.553, 2.501, 0.448], [-7.765, 5.576, 0.448], [-4.659, 2.501, 0.448], [-1.553, 5.576, 0.448], [-4.659, 7.475, 0.448], [-4.659, 5.576, 0.448], [1.553, 4.988, 2.242], [1.553, 3.089, 2.242], [-7.765, 4.988, 2.242], [-4.659, 8.062, 2.242], [-1.553, 4.988, 2.242], [-1.553, 3.089, 2.242], [-4.659, 4.988, 2.242], [-4.659, 3.089, 2.242], [0.0, 2.501, 3.138], [0.0, 0.602, 3.138], [-6.212, 7.475, 3.138], [-6.212, 5.576, 3.138], [-3.106, 2.501, 3.138], [0.0, 5.576, 3.138], [-3.106, 7.475, 3.138], [-3.106, 5.576, 3.138], [0.0, 0.014, 4.931], [-6.212, 8.062, 4.931], [-6.212, 4.988, 4.931], [-3.106, 8.062, 4.931], [0.0, 4.988, 4.931], [0.0, 3.089, 4.931], [-3.106, 4.988, 4.931], [-3.106, 3.089, 4.931], [1.549, 2.502, 5.83], [-7.766, 5.577, 5.828], [-4.66, 7.473, 5.822], [-4.659, 5.576, 5.827], [-1.551, 2.499, 5.831], [1.552, 5.573, 5.834], [-4.658, 2.5, 5.823], [-1.551, 5.574, 5.826], [-1.548, 4.987, 7.622], [-7.772, 4.988, 7.624], [1.546, 4.987, 7.635], [-4.654, 4.993, 7.627], [-4.654, 3.094, 7.611], [-4.669, 8.063, 7.612], [1.538, 3.086, 7.631], [-1.548, 3.084, 7.63], [-6.22, 7.461, 8.496], [-3.108, 7.483, 8.488], [-3.11, 2.496, 8.507], [-6.218, 5.574, 8.51], [-3.094, 5.591, 8.506], [-0.005, 2.49, 8.54], [-0.004, 0.594, 8.534], [-0.006, 5.566, 8.537], [-3.095, 3.147, 10.281], [-6.246, 9.923, 10.336], [-3.039, 5.039, 10.321], [-6.218, 5.017, 10.326], [-6.245, 8.031, 10.294], [-3.113, 8.111, 10.265], [-0.011, 4.978, 10.362], [-0.015, 3.073, 10.382], [-4.627, 5.638, 11.12], [-1.599, 2.437, 11.173], [-4.652, 7.54, 11.169], [1.538, 5.556, 11.178], [-1.562, 7.554, 11.147], [-7.769, 7.377, 11.202], [-7.8, 5.509, 11.213], [-1.51, 5.681, 11.21], [-4.373, 5.531, 13.176], [1.435, 5.217, 13.484], [-7.961, 5.233, 13.415], [-1.573, 5.873, 13.438], [-2.508, 3.222, 13.649], [-6.318, 7.638, 13.601], [-2.877, 8.249, 13.747], [0.494, 1.876, 15.523], [-6.154, 5.556, 15.663], [-3.272, 5.73, 15.774], [-0.8, 4.363, 15.78], [-3.06, 2.178, 16.326], [-5.358, 8.583, 16.242], [1.568, 4.789, 17.567], [-5.45, 3.524, 17.647], [-4.594, 6.436, 18.093], [-0.649, 2.686, 18.061], [-2.006, 5.022, 18.487], [-7.436, 6.316, 18.387], [-2.967, 2.274, 19.853], [-5.278, 8.539, 19.775], [-0.453, 0.91, 20.173], [-2.683, 7.133, 20.178], [-4.911, 5.063, 20.607], [0.452, 3.822, 20.66]]}}], "notes_on_the_results": {"notes": ["the search could add or remove atoms at the chemical potentials given, as if from a reservoir, and the interface energy includes what that gained; had the two crystals been their only source, with pure elements left over, the same cells would give 2.29 J/m², or less if those elements reacted in turn"]}, "run_times": ["structure search with the learned potential PET-MAD (182 atoms): 578 s on 16 vCPUs (AMD EPYC).", "r²SCAN relaxation in our DFT code (182 atoms): 356 s on 16 vCPUs (Intel Xeon).", "r²SCAN single point in our DFT code (182 atoms): 784 s on 16 vCPUs (Intel Xeon)."]}